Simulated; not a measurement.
{"title": "Pb in place of Ge, by its depth in H-covered Ge(111)", "sort": "surface segregation", "process": "epitaxy on Ge from the vapour, or its doping, pretreatment or contamination", "equation": "Pb (deep) + Ge (shallow) → Pb (shallow) + Ge (deep)", "surface": "H-covered Ge(111): unreconstructed. Each dangling bond bears H.", "series": [{"series": "surface segregation, as the dopant changes (crystal: Ge; face: (111); cover: H)", "what_changes": "the dopant", "here": "Pb"}, {"series": "surface segregation, as the crystal changes (dopant: Pb; face: (111); cover: H)", "what_changes": "the crystal", "here": "Ge"}, {"series": "surface segregation, as the face changes (dopant: Pb; crystal: Ge; cover: H)", "what_changes": "the face", "here": "(111)"}], "method": {"slab": "The slab has 12 atomic layers, and was built at the bulk's r²SCAN+rVV10 lattice constants. Its lowest two layers are held, as is the underside's ending of H. The top's reconstruction and cover were chosen, and weren't tested against others. The dopant was relaxed from the lattice's sites. No other form, such as an interstitial, was searched for. For this record DFT relaxed all but the 27 held atoms of the slab's 126 (PbGe₁₀₇H₁₈), in a periodic cell of 12.00 by 12.00 Å at 120° (1.25 nm²) that is 32.5 Å high.", "dft": "Plane-wave PAW DFT in our DFT code, with a cutoff of 510 eV (around which the plane waves fade out), a 2×2 mesh of k-points shifted from Γ by 0.5 and 0.5 of a step, Gaussian smearing of 0.02 eV and a dipole correction. Structures were converged on r²SCAN+rVV10's own forces, to 0.03 eV/Å unless a doubt says otherwise, by our optimiser, in which a learned potential only chooses the next point. Each energy is then a single point with a search for lower electronic states, magnetic ones included. The values in HSE06-D3(BJ), rev-vdW-DF2 and RPBE are such single points on r²SCAN+rVV10's structures, and not those methods' own minima or saddles. RPBE has no dispersion term, so can put a state that dispersion binds, as it does a large adsorbed molecule, far too high.", "search": "Each slab was relaxed by DFT from the built lattice, with no search for rebuilt forms, so a lower form may exist."}, "known_errors": ["This sort of step missed our check against measurements. Against 6 measured segregation enthalpies on Si(001) and Ge(001), r²SCAN+rVV10 was off by 0.29 eV on average (53% of their mean size), and too low in 4. On the same structures the error was 0.30 eV (53%) in HSE06-D3(BJ), 0.26 eV (47%) in rev-vdW-DF2, 0.28 eV (51%) in RPBE. Of 9 differences over 0.3 eV between those cases, r²SCAN+rVV10 had the right sign in 8, and was off by 0.39 eV (72%) on average. The references are all one laboratory's, from growth that may not have reached equilibrium, and no compound was checked.", "On our structures, mostly of non-metals, VASP's single points repeated 133 of r²SCAN+rVV10's barriers to 0.008 eV on average (1% of their mean size), and 159 reaction energies to 0.012 eV (1%). A finer k-mesh moved such values by under 0.01 eV on average (under 1%), and by 0.17 eV at most.", "Segregation energies can depend more on the k-mesh than that average, where the dopant gives a carrier. A dopant can also give its carrier to the surface's own states, and its energy then needn't have levelled off by the deep reference's layer.", "Energies are electronic ones, extrapolated to no smearing, with no zero-point, thermal or entropy terms and no spin–orbit coupling. They hold for this slab and coverage, and the slab's size wasn't varied for this case."], "values": [{"quantity": "segregation energy to the top atomic layer", "definition": "The neutral slab's energy with the Pb atom there, less that with it in the eighth atomic layer, so it's negative where the shallower site is favoured. There is one Pb atom to 125 Å² of the face, so neither state is the dilute bulk's. In a covered site the Pb atom starts bonded to that site's H.", "eV": {"r²SCAN+rVV10": 0.17, "HSE06-D3(BJ)": 0.22, "rev-vdW-DF2": 0.16, "RPBE": 0.16}, "agreement": "The slab's 3 methods with dispersion agree on the sign, and span 0.06 eV, or 35% of r²SCAN+rVV10's value. RPBE, without dispersion, has the same sign as r²SCAN+rVV10."}, {"quantity": "segregation energy to the second atomic layer", "definition": "As for the value before, at this site.", "eV": {"r²SCAN+rVV10": -0.04, "HSE06-D3(BJ)": 0.02, "rev-vdW-DF2": -0.03, "RPBE": -0.03}, "agreement": "The slab's 3 methods with dispersion lie on both sides of zero, and span 0.06 eV."}, {"quantity": "segregation energy to the third atomic layer", "definition": "As for the value before, at this site.", "eV": {"r²SCAN+rVV10": -0.07, "HSE06-D3(BJ)": -0.05, "rev-vdW-DF2": -0.07, "RPBE": -0.07}, "agreement": "The slab's 3 methods with dispersion agree on the sign, and span 0.02 eV. RPBE, without dispersion, has the same sign as r²SCAN+rVV10."}, {"quantity": "segregation energy to the fourth atomic layer", "definition": "As for the value before, at this site.", "eV": {"r²SCAN+rVV10": -0.02, "HSE06-D3(BJ)": -0.01, "rev-vdW-DF2": -0.02, "RPBE": -0.02}, "agreement": "The slab's 3 methods with dispersion agree on the sign, and span 0.01 eV."}], "states": {"about": "All of these are r²SCAN+rVV10's, unless a key names another method. An atom's number is its place in the cell, and a bonded neighbour is any atom within about 1.3 times the sum of the covalent radii, which at a saddle can be a mere contact. Bader's charges are left out where their basins were doubtful, and on a slab with covalent bonds between like atoms, where their signs can mislead. Löwdin's are on another scale, and are too positive by the electrons that their orbitals miss, as their mean shows. A slab's gap and edges are those of the whole thin slab at its k-points, surface states and underside included, so they aren't the material's own. Those points omit Γ, so they can overstate even the slab's gap, and serve only to compare states. The dipole is the whole cell's, and is positive where its positive end is on top.", "each": [{"state": "Pb in the top atomic layer", "formula": "PbGe₁₀₇H₁₈", "forms_relaxed_by_dft": 1, "bonded_neighbours_Å": {"Pb5": "H125 1.78, Ge18 2.63, Ge14 2.63, Ge17 2.64"}, "loewdin_charges_e": {"Pb5": 0.25, "mean of all atoms": 0.03}, "gap_eV": {"r²SCAN+rVV10": 1.09, "HSE06-D3(BJ)": 1.44}, "band_edges_from_the_vacuum_eV": {"r²SCAN+rVV10": {"highest_filled": -4.58, "lowest_empty": -3.49}, "HSE06-D3(BJ)": {"highest_filled": -4.74, "lowest_empty": -3.3}}, "dipole_e_Å": -0.02, "positions_Å": "Pb5 2.02 5.76 24.87; Ge14 2.02 3.34 23.85; Ge17 -0.09 6.98 23.85; Ge18 4.12 6.98 23.85; H125 2.03 5.76 26.66"}, {"state": "Pb in the second atomic layer", "formula": "PbGe₁₀₇H₁₈", "forms_relaxed_by_dft": 1, "bonded_neighbours_Å": {"Pb14": "Ge5 2.62, Ge1 2.62, Ge2 2.63, Ge23 2.70"}, "loewdin_charges_e": {"Pb14": 0.18, "mean of all atoms": 0.03}, "gap_eV": {"r²SCAN+rVV10": 1.09, "HSE06-D3(BJ)": 1.45}, "band_edges_from_the_vacuum_eV": {"r²SCAN+rVV10": {"highest_filled": -4.54, "lowest_empty": -3.44}, "HSE06-D3(BJ)": {"highest_filled": -4.69, "lowest_empty": -3.25}}, "dipole_e_Å": 0.01, "positions_Å": "Ge1 -0.17 2.19 24.78; Ge2 4.22 2.18 24.78; Ge5 2.02 5.98 24.78; Pb14 2.03 3.45 24.10; Ge23 2.02 3.45 21.40"}, {"state": "Pb in the third atomic layer", "formula": "PbGe₁₀₇H₁₈", "forms_relaxed_by_dft": 1, "bonded_neighbours_Å": {"Pb23": "Ge28 2.63, Ge32 2.64, Ge31 2.64, Ge14 2.67"}, "loewdin_charges_e": {"Pb23": 0.16, "mean of all atoms": 0.03}, "gap_eV": {"r²SCAN+rVV10": 1.06, "HSE06-D3(BJ)": 1.41}, "band_edges_from_the_vacuum_eV": {"r²SCAN+rVV10": {"highest_filled": -4.51, "lowest_empty": -3.45}, "HSE06-D3(BJ)": {"highest_filled": -4.66, "lowest_empty": -3.25}}, "dipole_e_Å": 0.01, "positions_Å": "Ge14 2.02 3.45 24.23; Pb23 2.01 3.46 21.56; Ge28 2.02 1.02 20.56; Ge31 -0.10 4.68 20.56; Ge32 4.13 4.67 20.56"}, {"state": "Pb in the fourth atomic layer", "formula": "PbGe₁₀₇H₁₈", "forms_relaxed_by_dft": 1, "bonded_neighbours_Å": {"Pb31": "Ge22 2.62, Ge26 2.62, Ge23 2.63, Ge40 2.64"}, "loewdin_charges_e": {"Pb31": 0.16, "mean of all atoms": 0.03}, "gap_eV": {"r²SCAN+rVV10": 1.06, "HSE06-D3(BJ)": 1.41}, "band_edges_from_the_vacuum_eV": {"r²SCAN+rVV10": {"highest_filled": -4.52, "lowest_empty": -3.47}, "HSE06-D3(BJ)": {"highest_filled": -4.68, "lowest_empty": -3.27}}, "dipole_e_Å": 0.01, "positions_Å": "Ge22 -2.12 3.38 21.52; Ge23 2.15 3.38 21.52; Ge26 0.02 7.07 21.52; Pb31 0.02 4.61 20.62; Ge40 0.01 4.61 17.98"}, {"state": "Pb in the eighth atomic layer", "formula": "PbGe₁₀₇H₁₈", "forms_relaxed_by_dft": 1, "bonded_neighbours_Å": {"Pb68": "Ge59 2.62, Ge55 2.62, Ge56 2.62, Ge77 2.63"}, "loewdin_charges_e": {"Pb68": 0.16, "mean of all atoms": 0.03}, "gap_eV": {"r²SCAN+rVV10": 1.04, "HSE06-D3(BJ)": 1.39}, "band_edges_from_the_vacuum_eV": {"r²SCAN+rVV10": {"highest_filled": -4.5, "lowest_empty": -3.46}, "HSE06-D3(BJ)": {"highest_filled": -4.65, "lowest_empty": -3.26}}, "dipole_e_Å": 0.01, "positions_Å": "Ge55 -0.13 2.23 14.98; Ge56 4.15 2.22 14.98; Ge59 2.01 5.93 14.98; Pb68 2.01 3.46 14.10; Ge77 2.00 3.46 11.47"}]}, "run_times": ["r²SCAN+rVV10 relaxation in our DFT code, with the learned potential PET-MAD choosing the steps, 5 runs (126 atoms): 173 to 492 s each on 16 vCPUs (Intel Xeon).", "r²SCAN+rVV10 single point in our DFT code, with a search for lower electronic states, 5 runs (126 atoms): 324 to 465 s each on 16 vCPUs (AMD EPYC, AMD EPYC 9755, Intel Xeon).", "rev-vdW-DF2 single point in our DFT code, with a search for lower electronic states, 5 runs (126 atoms): 278 to 466 s each on 16 vCPUs (AMD EPYC, AMD EPYC 9755, Intel Xeon, Intel Xeon 6975P-C).", "RPBE single point in our DFT code, with a search for lower electronic states, 5 runs (126 atoms): 219 to 614 s each on 16 vCPUs (AMD EPYC, Intel Xeon).", "HSE06-D3(BJ) single point in our DFT code, with a search for lower electronic states, 5 runs (126 atoms): 36 to 38 s each on one H100."]}